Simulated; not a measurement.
{"formula": "C32H16Cl2GeN8", "space_group": "P-1", "property": "Bader charges", "method": {"name": "r²SCAN+rVV10, with Bader's analysis of the density", "program": "our DFT code", "known_error": "In our tests on over 100 crystals, our DFT code's and VASP's mean charges of an element differed by 0.01 e in the median, and by about 0.3 e at most, in perchlorates, where our DFT code's match a calculation with all the electrons."}, "notes": ["Sites are numbered by element in the order of the structure's list, and are given only where an element's atoms differ by 0.05 e or more.", "A Bader charge is not an oxidation state: in a salt it's usually smaller, and in an alloy it also counts how the atoms share the space.", "Our own script averages the atoms' charges, and gives any maximum of the density on a bond between two like atoms of a non-metal or metalloid to those atoms."], "caution": "The crystal's structure or ground state is in some doubt; see the notes after the results.", "values": {"mean_charges_e": {"Ge": 2.26, "C": 0.27, "N": -1.35, "H": 0.07, "Cl": -0.64}, "charges_of_unlike_sites_e": {"C1": 1.12, "C2": -0.01, "C3": -0.01, "C4": -0.03, "C5": -0.01, "C6": 1.12, "C7": 1.12, "C8": -0.03, "C9": 1.12, "C10": 0.0, "C11": -0.01, "C12": -0.01, "C13": 0.0, "C14": -0.03, "C15": -0.01, "C16": -0.02, "H1": 0.08, "H2": 0.05, "H3": 0.09, "H4": 0.07, "H5": 0.11, "H6": 0.06, "H7": 0.06, "H8": 0.08}, "mean_basin_volumes_Å3": {"Ge": 7.2, "C": 9.6, "N": 14.7, "H": 6.7, "Cl": 34.1}}, "structure": {"cell": {"a": 7.071, "b": 8.579, "c": 10.861, "alpha": 73.88, "beta": 80.43, "gamma": 84.42}, "sites": [["Ge", "1a", 0, 0, 0], ["C", "2i", 0.0029, 0.2101, 0.1766], ["C", "2i", 0.0322, 0.6759, 0.6237], ["C", "2i", 0.0631, 0.7844, 0.6915], ["C", "2i", 0.1116, 0.709, 0.4938], ["C", "2i", 0.1735, 0.9198, 0.6323], ["C", "2i", 0.1739, 0.0059, 0.7292], ["C", "2i", 0.1802, 0.309, 0.9746], ["C", "2i", 0.2217, 0.8446, 0.4342], ["C", "2i", 0.2553, 0.2221, 0.7952], ["C", "2i", 0.2552, 0.9512, 0.5029], ["C", "2i", 0.3036, 0.4259, 0.883], ["C", "2i", 0.3524, 0.3699, 0.7719], ["C", "2i", 0.3726, 0.569, 0.8898], ["C", "2i", 0.4573, 0.4033, 0.3288], ["C", "2i", 0.4737, 0.4534, 0.6652], ["C", "2i", 0.4927, 0.6537, 0.7822], ["N", "2i", 0.0658, 0.9248, 0.8423], ["N", "2i", 0.112, 0.3191, 0.0927], ["N", "2i", 0.1535, 0.1889, 0.9181], ["N", "2i", 0.2641, 0.1403, 0.7078], ["H", "2i", 0.0516, 0.4291, 0.3284], ["H", "2i", 0.0892, 0.6291, 0.4363], ["H", "2i", 0.281, 0.8657, 0.3326], ["H", "2i", 0.3407, 0.0557, 0.4574], ["H", "2i", 0.3333, 0.6137, 0.975], ["H", "2i", 0.3643, 0.334, 0.4116], ["H", "2i", 0.4514, 0.234, 0.2155], ["H", "2i", 0.5129, 0.4061, 0.5814], ["Cl", "2i", 0.2656, 0.858, 0.0817]], "relaxed_in": "r²SCAN+rVV10", "starting_structure": "a measured one from the Crystallography Open Database"}, "ground_state": {"method": "r²SCAN+rVV10", "program": "our DFT code", "energy_above_hull_meV_per_atom": 218, "magnetic_order": "none"}, "notes_on_the_results": {"notes": ["The basins leave out 2% of the cell, where the density is under 0.001 electrons per bohr³.", "The remaining notes are on the crystal's structure and ground state.", "Its volume ends 6% smaller than in the measured structure from which it began. The calculation leaves out thermal and zero-point expansion.", "In our tests on crystals of molecules, so narrow a gap in r²SCAN+rVV10 was typically 25 to 40% narrower than HSE06's, which may itself be too narrow."]}, "run_times": {"this_property": ["Our DFT code, r²SCAN+rVV10 single point with Bader charges (59 atoms, 72 k-points): 53 s on 16 vCPUs (Intel Xeon)."]}}